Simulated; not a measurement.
{"formula": "Ni2AgGa2", "space_group": "P4/mbm", "property": "plasma frequency and Fermi velocity", "method": {"name": "r²SCAN", "program": "The DFT code and BoltzTraP2 26.3.1", "known_error": "In our tests on 28 metals, its plasma frequencies missed the measured ones by 13% in the median and were mostly too high, most of all in the magnets Fe and FeSn, at 1.7 and 2.6 times the measured."}, "notes": ["BoltzTraP2 interpolated the bands from 165 irreducible k-points. The sums over the Fermi surface are at 300 K, without spin–orbit coupling. The plasma frequency is Drude's, unscreened. All electrons are taken to have one mean free path λ, which isn't calculated. Correlations that make electrons heavier are left out."], "values": {"plasma_frequency_eV": 4.78, "rms_fermi_velocity_1e5_m_per_s": 5.13, "resistivity_times_mean_free_path_1e-16_ohm_m2": 12.4, "lowest_plasma_frequency_eV": 4.42, "highest_plasma_frequency_eV": 5.42, "resistivity_times_mean_free_path_along_best_axis_1e-16_ohm_m2": 8.49, "resistivity_times_mean_free_path_along_worst_axis_1e-16_ohm_m2": 16.1}, "structure": {"cell": {"a": 6.969, "c": 2.739}, "sites": [["Ni", "4g", 0.1483, 0.6483, 0], ["Ag", "2b", 0, 0, 0.5], ["Ga", "4h", 0.3545, 0.8545, 0.5]], "relaxed_in": "r²SCAN", "starting_structure": "a calculated one from the Alexandria database"}, "ground_state": {"method": "r²SCAN", "program": "dft", "energy_above_hull_meV_per_atom": 89, "magnetic_order": "none"}, "notes_on_the_results": {"notes": ["The plasma frequency is 4.42 eV in the ab plane and 5.42 along c, with a root mean square of 4.78. On their own k-mesh, these sums have 0.44 states per eV and atom at the Fermi level.", "The resistivity times λ is 16.1 × 10⁻¹⁶ Ω m² in the ab plane and 8.49 along c, with a harmonic mean of 12.4."]}, "run_times": {"this_property": ["r²SCAN single point with band energies (10 atoms, 350 k-points, bands at 72 k-points): 15 s on 4 vCPUs (AMD EPYC).", "r²SCAN single point with band energies, 2 runs (10 atoms, 350 k-points): 10 s (bands at 165 k-points) and 15 s (bands at 320 k-points) on 16 vCPUs (AMD EPYC).", "BoltzTraP2, band interpolation and Boltzmann transport, 2 runs (10 atoms, 5 bands): 7 s (72 irreducible k-points) and 7 s (165 irreducible k-points) on 4 vCPUs (AMD EPYC).", "Together these used 8.6 vCPU-minutes."]}}